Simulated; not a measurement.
{"formula": "Ho6BiO12", "space_group": "R-3", "property": "relaxed structure and formation energy", "method": {"name": "r²SCAN", "program": "our DFT code", "known_error": "On compounds of trivalent lanthanides with 4f in the core in our tests, it missed measured volumes by 1.5% and five formation enthalpies by 0.1 eV per atom on average. Its competing phases and elements may have used any of our builds. Put on one zero, their energies agreed within 0.13 meV per atom in nine of ten, but about one magnetic run in fifty ended in another state."}, "notes": ["A learned potential took the relaxation's first steps, and DFT finished it. No distortion of lower symmetry was looked for, except any that an order of spins or orbitals brings, so the crystal may be unstable against one.", "The hull is built from a list of measured and predicted phases of these elements, in the same method. Most of those were relaxed by a learned potential and then loosely by DFT, which in a few left the potential's cell as it was.", "The states at the Fermi level are averaged over about 0.1 eV.", "A label such as O1 counts that element's sites, in the structure's order.", "Our list of phases has no other structure of this formula, so none was compared.", "Ho is calculated as trivalent, with its 4f electrons held in the core, so their moment and levels are left out. Its PAW file is pslibrary's, regenerated with an added f projector that was set by agreement with VASP.", "Holding 4f in the core leaves false steps in formation energy from one lanthanide to the next. In our tests against measurement, and relative to La₂O₃, the sesquioxides in plain r²SCAN are bound too weakly by 0.4 eV for each Pr, 0.25 for Nd and 0.1 for Sm, and too strongly by up to 0.1 for Tb to Er and 0.2 for Tm. Gd's and Lu's, with 4f in the valence, are 0.15 and 0.2 too weak on that scale. The steps are smaller in alloys. The energy above the hull mostly cancels these steps. A frozen 4f shell overstates the lanthanides' contraction.", "Its values with spin–orbit coupling are our DFT code's without it, plus the changes that VASP finds in r²SCAN, since our DFT code can't add it with our PAW files that hold 4f electrons in the core.", "r²SCAN can give a metal moments that are too large, or that the real one lacks, and can choose the wrong order."], "caution": "Some of these results are doubtful; see the notes after them.", "structure": {"cell": {"a": 9.845, "c": 9.263}, "sites": [["Ho", "18f", 0.0459, 0.2573, 0.6479], ["Bi", "3a", 0, 0, 0], ["O", "18f", 0.0352, 0.2209, 0.3989], ["O", "18f", 0.0414, 0.203, 0.8883]], "relaxed_in": "r²SCAN", "before_relaxation": {"source": "a calculated one from the Alexandria database", "space_group": "R-3", "cell": {"a": 9.944, "c": 9.363}, "sites": [["Ho", "18f", 0.0452, 0.2566, 0.6477], ["Bi", "3a", 0, 0, 0], ["O", "18f", 0.0348, 0.2203, 0.3987], ["O", "18f", 0.0407, 0.2047, 0.8878]]}}, "values": {"formation_energy_eV_per_atom": -3.306, "energy_above_hull_meV_per_atom": 14, "band_gap_eV": 0.0, "states_at_fermi_level_per_eV_per_atom": 0.42, "unenhanced_sommerfeld_coefficient_mJ_per_K2_per_mol_of_atoms": 0.99, "density_g_per_cm3": 8.91, "volume_Å3_per_atom": 13.64, "magnetic_order_without_4f_moments": "ferromagnetic", "kind_of_order_is_decided_in_this_method": true, "net_moment_without_4f_moments_μB_per_formula_unit": 1.0, "formation_energy_with_spin_orbit_eV_per_atom": -3.276, "band_gap_with_spin_orbit_eV": 0.0, "states_at_fermi_level_with_spin_orbit_per_eV_per_atom": 0.42, "dimensions_of_bonding": 3, "is_polar": false, "nearest_neighbours_Å": {"Bi–O": 2.1, "Ho–O": 2.21}, "neighbours": {"Ho": "7 O at 2.21 to 2.56 Å", "Bi": "6 O at 2.10 Å [BiO₆ octahedron, angles 82 to 98°]", "O1": "4 Ho at 2.21 to 2.33 Å", "O2": "1 Bi at 2.10 Å and 3 Ho (1 at 2.28, 1 at 2.31 and 1 at 2.56 Å)"}, "shortest_distances_of_other_pairs_Å": {"Ho–Ho": 3.58, "Ho–Bi": 3.59}, "lowest_mixture_of_other_formulas": [{"formula": "Ho3BiO7", "space_group": "P-1", "share_of_atoms": 0.579, "formation_energy_eV_per_atom": -3.041, "structure_is_by_analogy": true}, {"formula": "Ho2O3", "space_group": "Ia-3", "share_of_atoms": 0.263, "formation_energy_eV_per_atom": -3.946, "structure_is_from": "the Materials Project"}, {"formula": "Ho2O2(O2)", "space_group": "C2/m", "share_of_atoms": 0.158, "formation_energy_eV_per_atom": -3.296, "structure_is_by_analogy": true}], "energy_above_that_mixture_meV_per_atom": 14}, "notes_on_the_results": {"notes": ["The values with spin–orbit coupling rest on a further run, with no atom moved and the spins started along c. All the others leave it out. In our tests on four compounds of Pb, formation energies lay 0.12 eV per atom below measured enthalpies on average without the coupling, and 0.03 below with it. The coupling's change in the states at the Fermi level is from a coarse mesh of k-points, which in our tests left it up to 0.06 per eV per atom off.", "Through its 7 O, Ho shares edges with 8 Ho and 1 Bi, and corners with 2 Ho and 1 Bi. Through its 6 O, Bi shares edges with 6 Ho, and corners with 6 Ho.", "The formation energy is relative to hcp Ho (taken without spin, though weak 5d moments would lower that metal by about 20 meV per atom in r²SCAN with 4f frozen), rhombohedral Bi and O₂ molecules.", "The relaxed crystal is itself among the listed phases, one from Alexandria.", "Its Fermi level lies about 0.1 eV below a gap of about 2.5 eV, with 1 hole between them for every 19 atoms. The crystal's carriers and moments are those of holes in its anions' p bands. A functional without exact exchange spreads such holes too far, and so can a hybrid on the same symmetric structure. A real crystal would probably trap them, on single anions or in bonds between two, and not be a magnetic metal."]}, "run_times": {"relaxation_and_ground_state": ["The learned potential PET-OMat, first guess at the structure, which DFT may not use (19 atoms): 6 s on 4 vCPUs (Intel Xeon).", "Our DFT code, r²SCAN single point, 2 runs (19 atoms): 12 s (100 k-points, light settings) and 18 s (54 k-points, spin-polarised) on 4 vCPUs (Intel Xeon).", "Our DFT code, r²SCAN single point, 8 runs: from 8 s to 29 s (both of those: 19 atoms, 100 k-points, spin-polarised, light settings) on 16 vCPUs, summing to 2.6 min.", "Our DFT code, r²SCAN relaxation (19 atoms, 160 k-points, spin-polarised, 5 steps): 37 s on 16 vCPUs (Intel Xeon).", "Our DFT code, r²SCAN single point with band energies, 2 runs (19 atoms, 325 k-points, spin-polarised): 33 s (bands at 12 k-points) and 58 s (bands at 172 k-points) on 16 vCPUs (Intel Xeon)."]}}